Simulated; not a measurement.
{"formula": "BaMg3Au", "space_group": "P2_1/m", "property": "optical response and colour of a metal", "method": {"name": "r²SCAN", "program": "dft", "known_error": "In our tests on 21 metals, its reflectance near 633 nm missed the measured one by 4 percentage points in the median, but by 19 to 28 in copper, TiN and AuAl₂, and in an earlier test by 38 in VN."}, "notes": ["The spectrum is that of independent particles, without local fields or spin–orbit coupling. The free electrons' damping isn't calculated, but taken as 0.1 eV. The transitions between bands are smeared by 0.1 eV, and their lifetimes, which would smooth peaks and dips, are left out.", "A reflectance is a flat surface's at normal incidence, and the colour is that of its mirror reflection in daylight. They and ε are means over polarisations. The film is free-standing and has that mean ε, and the sunlight is AM1.5G. The sphere is far smaller than the wavelength, and a value for a range is a mean over photon energy.", "r²SCAN puts the filled d bands of Au too high, so any transitions from them begin too low, in a true metal by some tenths of an eV.", "The lowest plasmon is taken as the first energy at which ε₁ rises through zero with an ε₂ under 2, or under 5 if that zero is sharp. The strongest peak of energy loss can lie far higher. Over 8 eV ε₁ often grazes zero, so the plasmon can be many eV wide, and another zero could have counted. Its energy hasn't been tested against measurement."], "structure": {"cell": {"a": 6.091, "b": 6.369, "c": 7.637, "beta": 113.14}, "sites": [["Ba", "2e", 0.2006, 0.25, 0.1416], ["Mg", "2e", 0.6722, 0.25, 0.6191], ["Mg", "4f", 0.2361, 0.0085, 0.697], ["Au", "2e", 0.6176, 0.25, 0.9652]], "relaxed_in": "r²SCAN", "starting_structure": "a calculated one from the Alexandria database"}, "values": {"unscreened_plasma_energy_of_free_electrons_eV": 3.79, "least_unscreened_plasma_energy_over_polarisations_eV": 3.56, "polarisation_of_plasmon_and_onset": "in the direction in which the crystal conducts best", "lowest_plasmon_eV": 8.93, "interband_onset_eV": null, "reflectance_percent": {"450 nm": 67, "550 nm": 69, "633 nm": 71, "650 nm": 71}, "permittivity_at_633_nm": {"ε1": -14, "ε2": 15}, "interband_ε2": {"0.5 eV": 94, "0.75 eV": 59, "1 eV": 39, "1.25 eV": 30, "1.5 eV": 23, "2 eV": 14, "3 eV": 5.6, "5 eV": 2.5}, "plasmonic_quality_−ε1/ε2_at_633_nm": 0.89, "colour_CIELAB": {"L*": 86, "a*": 1, "b*": 1, "C*": 2}, "sunlight_absorbed_by_an_opaque_piece_percent": 29, "daylight_through_a_10_nm_film_percent": 31, "width_of_hyperbolic_range_eV": 0.0, "absorption_of_a_small_sphere_in_water_um2_per_um3": {"400 to 700 nm": 22, "700 to 1350 nm": 4.3}, "mean_interband_ε2_from_800_to_2500_nm": 45}, "ground_state": {"method": "r²SCAN", "program": "dft", "energy_above_hull_meV_per_atom": 77, "magnetic_order": "none"}, "notes_on_the_results": {"notes": ["The free electrons' plasma energy is 3.79 eV (4.1 nearly perpendicular to the ab plane, 3.7 along b and 3.6 at 3° from a). The plasmon is given for light polarised in the direction in which the crystal conducts best. With the transitions between bands, the lowest plasmon lies at 8.93 eV, where that polarisation's ε₁ rises through zero and ε₂, with the free electrons' part, is 0.73.", "For light polarised in the direction in which the crystal conducts best, the ε₂ of the transitions between bands is already over 1 at 0.3 eV, the lowest energy that is looked at, so no onset is given. A clear window, in which it stays under 1 just above the plasmon, is looked for only where the plasmon lies under 5 eV.", "At 633 nm, depending on the polarisation, the reflectance runs from 69 to 72%, a contrast of 3 points.", "Between 0.5 and 5 eV, a small sphere of it in water absorbs with its most prominent peak at 4.64 eV, where its cross-section for each volume is 165 μm² per μm³ and ε is −2.9 + 1.9i for the polarisation that absorbs most. The sphere's plasmon needs ε₁ near −3.5 and a small ε₂."]}, "run_times": {"this_property": ["r²SCAN single point with independent-particle optics (10 atoms, 216 k-points, 108-point k-mesh for the optics, 146 bands, k·p interpolation between the k-points): 37 s on 16 vCPUs (AMD EPYC)."]}}